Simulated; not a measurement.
{"material": "amorphous Si₀.₇Zr₀.₃O₂ on Si", "family": "amorphous insulators on silicon, germanium and other cubic channels", "design": {"channel": "Si", "host": "Si", "guest": "Zr", "share": 0.3, "nitrogen": 0}, "what": "one periodic stack of amorphous Si₀.₇Zr₀.₃O₂ and Si(001), with two interfaces", "formula": "Zr12O96Si116", "method": "A stack is periodic, with two abrupt interfaces on Si(001), and has no native oxide, interlayer, hydrogen or fixed charge. The insulator has just enough extra anions to take the electrons of the faces' cut bonds. The insulator was melted and quenched between the faces by the learned potential PET-MAD, with every mass set to 25 u, under restraints that keep the channel whole, its back bonds free of anions, the anions apart and the film unpolarised. Then r²SCAN relaxed it for up to about eight steps at one k-point, with the channel's inner planes held, and lined up the two sides by the potentials at their atoms. The insulator's edges are medians over 6 cells of the glass alone, which PET-MAD quenched and r²SCAN relaxed. They are from PBE0 with 1/ε∞ of exact exchange, in one snapshot of PET-MAD's zero-point and 300 K vibrations. The channel's edges are HSE06's at r²SCAN's lattice, with the valence edge raised as spin–orbit coupling raises r²SCAN's. The code is our DFT code, but for the channel's lattice and spin–orbit shift and the glass's ε∞, which are VASP's.", "check_against_measurements": {"summary": "This method failed its check, against internal photoemission from one group on 12 channels and photoemission from seven groups on silicon. Between channels, a change in the insulator's conduction edge over the channel's valence edge was 0.68 eV off (root mean square), where 0.5 was allowed and predicting no change gives 0.70. A change of insulator was 0.69 eV off for electrons, against 0.64, and 0.87 for holes, against 0.92. Without silica, both were about twice as far off as predicting no change. Against internal photoemission, the conduction edges of insulators other than silica lay 0.5 eV too low on silicon, on average, and 0.5 eV too high on germanium. Barriers for holes were 0.7 eV too high on average, and Al₂O₃'s and HfO₂'s on silicon 0.9 to 2.3 eV too high. Nine of the alloy channels weren't compared, SiGe among them. The channel's gap, which the barrier for electrons subtracts, is unchecked, as are the density, the permittivity and the bonds.", "properties": {}}, "caveats": ["The potential feels no long-range field, and it sets where the ions near the interface end up, and so the interface's dipole. Melting eight pairs again in r²SCAN moved their mean barriers by up to 0.7 eV, and the standard errors leave that out.", "A stack has a gap if r²SCAN gives it over 0.3 eV at its one k-point. The others are averaged in, and the mean is unsound if they are the majority.", "By our own rule, a cell is partly crystallised if its cations' strongest Bragg peak is over half a perfect crystal's. Glassy ones have 0.15 to 0.4 of it, and some lie between.", "The hybrid's gaps of these glasses can miss those of real films by about 2 eV either way. Silica's is 9.9 eV against a measured 8.9 (Afanas'ev and Stesmans, 2000)."], "against_photoemission": "This very pair wasn't compared. In the check's SiO₂ on Si, the insulator's conduction edge over the channel's valence edge is 0.11 eV below the median of 3 series of measurements (whose values span 0.2 eV), and the barrier for holes is 1.13 eV above the median of 5 series of measurements (whose values span 0.5 eV). This design may miss by another amount.", "this_stack": {"electron_barrier_ev": 2.433, "hole_barrier_ev": 4.641, "r2scan_gap_at_one_k_point_ev": 1.304}, "mean_of_all_stacks": {"electron_barrier_ev": 2.273, "hole_barrier_ev": 4.801, "percent_with_a_gap": 100.0}, "partly_crystallised": false, "strongest_bragg_peak_of_the_cations": 0.182, "mean_atom_of_the_channel_faces": {"bonds_to_insulator_anions": 2.0, "bonds_to_insulator_cations": 0.0, "bonds_along_the_face": 0.0, "share_with_under_four_bonds": 0.0}, "largest_force_left_ev_angstrom": 0.063, "quench_ps": 13.8, "structure_from_learned_potential": {"lattice_angstrom": [[10.88, 0.0, 0.0], [0.0, 10.88, 0.0], [0.0, 0.0, 31.59]], "sites_fractional": [["Si", 0.0404, 0.0421, 0.4367], ["Si", 0.2447, 0.2498, 0.4251], ["Si", 0.0117, 0.5405, 0.4323], ["Si", 0.2374, 0.7287, 0.4283], ["Si", 0.5266, 0.0255, 0.4319], ["Si", 0.7358, 0.237, 0.4288], ["Si", 0.5122, 0.5397, 0.431], ["Si", 0.7406, 0.7268, 0.4297], ["Si", 0.1183, 0.3867, 0.3894], ["Si", 0.3803, 0.1256, 0.3869], ["Si", 0.1292, 0.8846, 0.3923], ["Si", 0.3744, 0.6288, 0.3833], ["Si", 0.6219, 0.3839, 0.3909], ["Si", 0.8844, 0.1281, 0.3904], ["Si", 0.6319, 0.8784, 0.3909], ["Si", 0.8768, 0.6302, 0.3837], ["Si", 0.0011, 0.255, 0.3454], ["Si", 0.2527, 0.0003, 0.3453], ["Si", 0.0054, 0.7599, 0.3452], ["Si", 0.2486, 0.4992, 0.3438], ["Si", 0.5032, 0.255, 0.3452], ["Si", 0.7563, 0.002, 0.3464], ["Si", 0.5052, 0.7574, 0.3447], ["Si", 0.7496, 0.4996, 0.3446], ["Si", 0.125, 0.125, 0.3014], ["Si", 0.375, 0.375, 0.3014], ["Si", 0.125, 0.625, 0.3014], ["Si", 0.375, 0.875, 0.3014], ["Si", 0.625, 0.125, 0.3014], ["Si", 0.875, 0.375, 0.3014], ["Si", 0.625, 0.625, 0.3014], ["Si", 0.875, 0.875, 0.3014], ["Si", 0.0, 0.0, 0.2583], ["Si", 0.25, 0.25, 0.2583], ["Si", 0.0, 0.5, 0.2583], ["Si", 0.25, 0.75, 0.2583], ["Si", 0.5, 0.0, 0.2583], ["Si", 0.75, 0.25, 0.2583], ["Si", 0.5, 0.5, 0.2583], ["Si", 0.75, 0.75, 0.2583], ["Si", 0.125, 0.375, 0.2153], ["Si", 0.375, 0.125, 0.2153], ["Si", 0.125, 0.875, 0.2153], ["Si", 0.375, 0.625, 0.2153], ["Si", 0.625, 0.375, 0.2153], ["Si", 0.875, 0.125, 0.2153], ["Si", 0.625, 0.875, 0.2153], ["Si", 0.875, 0.625, 0.2153], ["Si", 0.0, 0.25, 0.1722], ["Si", 0.25, 0.0, 0.1722], ["Si", 0.0, 0.75, 0.1722], ["Si", 0.25, 0.5, 0.1722], ["Si", 0.5, 0.25, 0.1722], ["Si", 0.75, 0.0, 0.1722], ["Si", 0.5, 0.75, 0.1722], ["Si", 0.75, 0.5, 0.1722], ["Si", 0.125, 0.125, 0.1292], ["Si", 0.375, 0.375, 0.1292], ["Si", 0.125, 0.625, 0.1292], ["Si", 0.375, 0.875, 0.1292], ["Si", 0.625, 0.125, 0.1292], ["Si", 0.875, 0.375, 0.1292], ["Si", 0.625, 0.625, 0.1292], ["Si", 0.875, 0.875, 0.1292], ["Si", 0.0049, 0.9963, 0.0861], ["Si", 0.2439, 0.2519, 0.0878], ["Si", 0.0016, 0.4984, 0.0843], ["Si", 0.2529, 0.7483, 0.0836], ["Si", 0.4995, 0.9969, 0.0849], ["Si", 0.752, 0.2468, 0.0859], ["Si", 0.5036, 0.4973, 0.0867], ["Si", 0.7527, 0.7449, 0.0856], ["Si", 0.1244, 0.3703, 0.0409], ["Si", 0.3597, 0.1203, 0.0465], ["Si", 0.1287, 0.8754, 0.04], ["Si", 0.3806, 0.6172, 0.042], ["Si", 0.6262, 0.3697, 0.0433], ["Si", 0.8768, 0.1194, 0.0439], ["Si", 0.6253, 0.8663, 0.0422], ["Si", 0.8761, 0.6191, 0.0401], ["Si", 0.0113, 0.226, 0.9989], ["Si", 0.2251, 0.0269, 0.9952], ["Si", 0.9827, 0.7686, 0.999], ["Si", 0.2798, 0.4681, 0.0001], ["Si", 0.4724, 0.2582, 0.0078], ["Si", 0.7756, 0.9702, 0.0028], ["Si", 0.5297, 0.7142, 0.9988], ["Si", 0.7326, 0.5048, 0.9974], ["O", 0.5491, 0.3492, 0.6484], ["O", 0.9302, 0.5276, 0.4764], ["O", 0.6519, 0.1337, 0.5272], ["O", 0.4822, 0.7629, 0.9531], ["O", 0.9075, 0.5614, 0.6152], ["O", 0.2696, 0.6225, 0.5335], ["Si", 0.0801, 0.0996, 0.6617], ["O", 0.1878, 0.2016, 0.6688], ["O", 0.9441, 0.2705, 0.9555], ["O", 0.1095, 0.7112, 0.8623], ["O", 0.3029, 0.2375, 0.9], ["Zr", 0.3369, 0.3795, 0.8626], ["O", 0.6263, 0.1365, 0.4356], ["O", 0.067, 0.059, 0.7843], ["O", 0.9633, 0.6748, 0.5413], ["O", 0.2715, 0.4273, 0.6619], ["O", 0.0014, 0.0962, 0.7046], ["O", 0.2268, 0.8068, 0.7915], ["O", 0.872, 0.0334, 0.5482], ["Zr", 0.9593, 0.2972, 0.5936], ["O", 0.3161, 0.6112, 0.6156], ["Si", 0.1646, 0.3444, 0.682], ["O", 0.6327, 0.6115, 0.9852], ["O", 0.8468, 0.0036, 0.7584], ["O", 0.8107, 0.3042, 0.5575], ["O", 0.0401, 0.7168, 0.956], ["O", 0.605, 0.4891, 0.7841], ["O", 0.0433, 0.8733, 0.7282], ["O", 0.7741, 0.4391, 0.953], ["O", 0.5228, 0.1589, 0.9735], ["Si", 0.8802, 0.3717, 0.9246], ["O", 0.7225, 0.9184, 0.6937], ["Si", 0.5679, 0.9748, 0.6128], ["O", 0.2242, 0.6539, 0.6947], ["Zr", 0.3217, 0.0601, 0.8905], ["Si", 0.9852, 0.7479, 0.836], ["O", 0.9021, 0.4495, 0.7362], ["Si", 0.015, 0.0569, 0.5354], ["O", 0.9747, 0.8947, 0.8348], ["O", 0.065, 0.4259, 0.8032], ["Si", 0.7119, 0.2711, 0.5212], ["Si", 0.3116, 0.5711, 0.666], ["O", 0.6119, 0.7197, 0.7351], ["O", 0.5138, 0.9768, 0.9173], ["Si", 0.0628, 0.89, 0.6082], ["O", 0.3269, 0.7585, 0.4695], ["Zr", 0.4123, 0.3427, 0.5158], ["O", 0.045, 0.1999, 0.5456], ["Si", 0.9915, 0.003, 0.7446], ["O", 0.6151, 0.9418, 0.7676], ["Zr", 0.6352, 0.6884, 0.5714], ["O", 0.8048, 0.3164, 0.6428], ["Si", 0.383, 0.6635, 0.5041], ["O", 0.9869, 0.1469, 0.6247], ["O", 0.9885, 0.6921, 0.7882], ["O", 0.5001, 0.9881, 0.4814], ["Si", 0.8415, 0.216, 0.8414], ["O", 0.5103, 0.9725, 0.5655], ["O", 0.237, 0.5254, 0.8728], ["O", 0.5422, 0.3426, 0.8503], ["O", 0.8269, 0.6562, 0.6955], ["O", 0.4364, 0.5376, 0.4784], ["O", 0.3787, 0.8143, 0.88], ["Si", 0.7149, 0.0071, 0.7357], ["O", 0.7217, 0.0242, 0.9582], ["Si", 0.5811, 0.1933, 0.8552], ["O", 0.6369, 0.5876, 0.6292], ["Zr", 0.8681, 0.4734, 0.6715], ["Si", 0.5191, 0.0652, 0.5255], ["O", 0.0162, 0.0118, 0.486], ["O", 0.1322, 0.9665, 0.6453], ["O", 0.6286, 0.1824, 0.9036], ["Zr", 0.1081, 0.5939, 0.9152], ["O", 0.1142, 0.125, 0.9851], ["O", 0.7025, 0.7325, 0.8061], ["Si", 0.0435, 0.0251, 0.8338], ["O", 0.4941, 0.7093, 0.5335], ["O", 0.4617, 0.7637, 0.8007], ["O", 0.877, 0.8703, 0.9868], ["O", 0.6314, 0.7865, 0.8851], ["Si", 0.0126, 0.6269, 0.587], ["O", 0.9436, 0.1176, 0.8549], ["Si", 0.1956, 0.4279, 0.7787], ["O", 0.7838, 0.2768, 0.4756], ["Zr", 0.3092, 0.6928, 0.832], ["O", 0.5164, 0.0798, 0.6433], ["O", 0.2874, 0.3401, 0.8049], ["O", 0.8193, 0.7432, 0.474], ["O", 0.8356, 0.5102, 0.8074], ["O", 0.0937, 0.9559, 0.5629], ["O", 0.0884, 0.7425, 0.607], ["Si", 0.8621, 0.6319, 0.5064], ["O", 0.3841, 0.3644, 0.9863], ["Si", 0.5739, 0.4854, 0.8335], ["O", 0.3283, 0.412, 0.5651], ["O", 0.626, 0.6334, 0.4408], ["Si", 0.2585, 0.5377, 0.5758], ["O", 0.669, 0.5571, 0.8644], ["O", 0.8299, 0.3121, 0.8808], ["O", 0.6781, 0.1411, 0.7164], ["Si", 0.9276, 0.4127, 0.7867], ["O", 0.46, 0.1148, 0.8474], ["O", 0.9142, 0.8965, 0.6168], ["Zr", 0.7473, 0.5737, 0.7573], ["O", 0.0347, 0.3839, 0.6585], ["O", 0.8831, 0.2755, 0.7966], ["O", 0.1098, 0.5109, 0.5805], ["Si", 0.813, 0.9496, 0.5842], ["Si", 0.5738, 0.4876, 0.664], ["O", 0.5935, 0.362, 0.5188], ["O", 0.9807, 0.4718, 0.9113], ["O", 0.5775, 0.8292, 0.6264], ["Si", 0.7197, 0.6958, 0.8577], ["Zr", 0.6535, 0.2014, 0.6583], ["O", 0.1658, 0.3709, 0.7321], ["O", 0.7122, 0.033, 0.6107], ["O", 0.6811, 0.4759, 0.7001], ["O", 0.2391, 0.5707, 0.7793], ["O", 0.2266, 0.5277, 0.9578], ["Zr", 0.1354, 0.7263, 0.7484], ["O", 0.1447, 0.1482, 0.441], ["O", 0.8654, 0.7065, 0.8651], ["O", 0.3177, 0.32, 0.4623], ["O", 0.4403, 0.5427, 0.843], ["O", 0.1714, 0.0284, 0.8592], ["Si", 0.5859, 0.7997, 0.7796], ["Si", 0.5997, 0.0835, 0.9392], ["O", 0.4131, 0.1673, 0.5286], ["O", 0.7414, 0.5903, 0.5329], ["O", 0.7422, 0.8319, 0.5647], ["O", 0.284, 0.9964, 0.95], ["Zr", 0.6806, 0.7532, 0.6781], ["Si", 0.5022, 0.8269, 0.9077], ["O", 0.4563, 0.5649, 0.6811], ["O", 0.1273, 0.6337, 0.4428], ["O", 0.7046, 0.1649, 0.8287]]}, "structure_after_r2scan": {"lattice_angstrom": [[10.88, 0.0, 0.0], [0.0, 10.88, 0.0], [0.0, 0.0, 31.59]], "sites_fractional": [["Si", 0.0419, 0.0407, 0.4353], ["Si", 0.2438, 0.2465, 0.4247], ["Si", 0.0161, 0.5395, 0.4314], ["Si", 0.2397, 0.7271, 0.4275], ["Si", 0.5262, 0.0247, 0.4314], ["Si", 0.7356, 0.2335, 0.4287], ["Si", 0.5153, 0.5386, 0.43], ["Si", 0.7413, 0.7252, 0.4294], ["Si", 0.1191, 0.3847, 0.3894], ["Si", 0.3799, 0.1241, 0.3868], ["Si", 0.1306, 0.8833, 0.3923], ["Si", 0.3756, 0.6268, 0.3828], ["Si", 0.6236, 0.3818, 0.3911], ["Si", 0.8845, 0.1264, 0.3903], ["Si", 0.6324, 0.8776, 0.3912], ["Si", 0.8783, 0.6291, 0.3838], ["Si", 0.0009, 0.2543, 0.3451], ["Si", 0.2526, 0.9999, 0.3448], ["Si", 0.0058, 0.7594, 0.345], ["Si", 0.2481, 0.4981, 0.3435], ["Si", 0.5032, 0.2541, 0.3451], ["Si", 0.7558, 0.0014, 0.346], ["Si", 0.5056, 0.7568, 0.3445], ["Si", 0.7498, 0.4994, 0.3444], ["Si", 0.125, 0.125, 0.3014], ["Si", 0.375, 0.375, 0.3014], ["Si", 0.125, 0.625, 0.3014], ["Si", 0.375, 0.875, 0.3014], ["Si", 0.625, 0.125, 0.3014], ["Si", 0.875, 0.375, 0.3014], ["Si", 0.625, 0.625, 0.3014], ["Si", 0.875, 0.875, 0.3014], ["Si", 0.0, 0.0, 0.2583], ["Si", 0.25, 0.25, 0.2583], ["Si", 0.0, 0.5, 0.2583], ["Si", 0.25, 0.75, 0.2583], ["Si", 0.5, 0.0, 0.2583], ["Si", 0.75, 0.25, 0.2583], ["Si", 0.5, 0.5, 0.2583], ["Si", 0.75, 0.75, 0.2583], ["Si", 0.125, 0.375, 0.2153], ["Si", 0.375, 0.125, 0.2153], ["Si", 0.125, 0.875, 0.2153], ["Si", 0.375, 0.625, 0.2153], ["Si", 0.625, 0.375, 0.2153], ["Si", 0.875, 0.125, 0.2153], ["Si", 0.625, 0.875, 0.2153], ["Si", 0.875, 0.625, 0.2153], ["Si", 0.0, 0.25, 0.1722], ["Si", 0.25, 0.0, 0.1722], ["Si", 0.0, 0.75, 0.1722], ["Si", 0.25, 0.5, 0.1722], ["Si", 0.5, 0.25, 0.1722], ["Si", 0.75, 0.0, 0.1722], ["Si", 0.5, 0.75, 0.1722], ["Si", 0.75, 0.5, 0.1722], ["Si", 0.125, 0.125, 0.1292], ["Si", 0.375, 0.375, 0.1292], ["Si", 0.125, 0.625, 0.1292], ["Si", 0.375, 0.875, 0.1292], ["Si", 0.625, 0.125, 0.1292], ["Si", 0.875, 0.375, 0.1292], ["Si", 0.625, 0.625, 0.1292], ["Si", 0.875, 0.875, 0.1292], ["Si", 0.0055, 0.9963, 0.0861], ["Si", 0.2442, 0.2513, 0.088], ["Si", 0.0017, 0.4987, 0.0848], ["Si", 0.2533, 0.7484, 0.084], ["Si", 0.5, 0.9965, 0.0853], ["Si", 0.7522, 0.2469, 0.0862], ["Si", 0.5036, 0.4976, 0.0866], ["Si", 0.7529, 0.7448, 0.0857], ["Si", 0.1247, 0.3716, 0.0414], ["Si", 0.3608, 0.1192, 0.0471], ["Si", 0.1301, 0.8751, 0.04], ["Si", 0.3806, 0.6187, 0.0418], ["Si", 0.6266, 0.369, 0.0435], ["Si", 0.8769, 0.1202, 0.0442], ["Si", 0.6256, 0.8673, 0.0422], ["Si", 0.8766, 0.619, 0.0404], ["Si", 0.0137, 0.2261, 0.0002], ["Si", 0.2272, 0.0279, 0.9963], ["Si", 0.983, 0.7684, 1.0], ["Si", 0.2806, 0.4678, 0.0009], ["Si", 0.4723, 0.2578, 0.0088], ["Si", 0.7773, 0.9706, 0.0034], ["Si", 0.5321, 0.7139, 0.9993], ["Si", 0.7334, 0.5046, 0.9986], ["O", 0.5478, 0.3474, 0.6477], ["O", 0.9354, 0.5246, 0.476], ["O", 0.6505, 0.1272, 0.5275], ["O", 0.4849, 0.7631, 0.9534], ["O", 0.91, 0.5616, 0.6144], ["O", 0.2729, 0.6229, 0.5324], ["Si", 0.0826, 0.0999, 0.6604], ["O", 0.1908, 0.2021, 0.6666], ["O", 0.9474, 0.271, 0.9565], ["O", 0.1132, 0.7121, 0.862], ["O", 0.3041, 0.2389, 0.8996], ["Zr", 0.3387, 0.3806, 0.862], ["O", 0.6237, 0.1371, 0.438], ["O", 0.0697, 0.062, 0.7842], ["O", 0.9663, 0.674, 0.5405], ["O", 0.2723, 0.429, 0.6595], ["O", 0.0085, 0.098, 0.7044], ["O", 0.2304, 0.8065, 0.791], ["O", 0.873, 0.0322, 0.5478], ["Zr", 0.9581, 0.2925, 0.5912], ["O", 0.3194, 0.6139, 0.6142], ["Si", 0.1672, 0.3448, 0.68], ["O", 0.634, 0.6107, 0.9853], ["O", 0.85, 0.0069, 0.7576], ["O", 0.806, 0.2972, 0.5579], ["O", 0.041, 0.7168, 0.9565], ["O", 0.6072, 0.4878, 0.7833], ["O", 0.0457, 0.8747, 0.7289], ["O", 0.7765, 0.4388, 0.9542], ["O", 0.522, 0.1583, 0.9741], ["Si", 0.8834, 0.3725, 0.926], ["O", 0.7287, 0.9158, 0.6934], ["Si", 0.5678, 0.9701, 0.6118], ["O", 0.2268, 0.654, 0.6936], ["Zr", 0.3241, 0.0619, 0.8911], ["Si", 0.9894, 0.7483, 0.8355], ["O", 0.9006, 0.4445, 0.735], ["Si", 0.0151, 0.0532, 0.5334], ["O", 0.9787, 0.8952, 0.8339], ["O", 0.0674, 0.4248, 0.8005], ["Si", 0.7101, 0.264, 0.5204], ["Si", 0.3137, 0.5722, 0.6643], ["O", 0.6152, 0.7196, 0.7342], ["O", 0.5162, 0.9766, 0.9174], ["Si", 0.0636, 0.8898, 0.6072], ["O", 0.3313, 0.7573, 0.4685], ["Zr", 0.412, 0.3395, 0.5145], ["O", 0.044, 0.1969, 0.5443], ["Si", 0.995, 0.0057, 0.7443], ["O", 0.6192, 0.9417, 0.7668], ["Zr", 0.6393, 0.6817, 0.5696], ["O", 0.8043, 0.3139, 0.6422], ["Si", 0.3866, 0.6608, 0.5025], ["O", 0.9864, 0.1459, 0.6245], ["O", 0.9937, 0.6916, 0.788], ["O", 0.4973, 0.9844, 0.4808], ["Si", 0.8452, 0.2162, 0.8427], ["O", 0.508, 0.9684, 0.565], ["O", 0.2409, 0.5272, 0.8725], ["O", 0.5454, 0.3427, 0.85], ["O", 0.8288, 0.652, 0.695], ["O", 0.4378, 0.5338, 0.4775], ["O", 0.3829, 0.8106, 0.8798], ["Si", 0.7184, 0.0068, 0.7346], ["O", 0.7232, 0.0264, 0.9588], ["Si", 0.5837, 0.1935, 0.8557], ["O", 0.6394, 0.5837, 0.6284], ["Zr", 0.8685, 0.4699, 0.6699], ["Si", 0.5164, 0.0612, 0.5247], ["O", 0.0141, 0.0057, 0.4847], ["O", 0.1332, 0.9659, 0.6445], ["O", 0.6271, 0.1849, 0.9045], ["Zr", 0.111, 0.5959, 0.9159], ["O", 0.1171, 0.1264, 0.986], ["O", 0.7045, 0.7326, 0.8055], ["Si", 0.0474, 0.0257, 0.8336], ["O", 0.4979, 0.7047, 0.5325], ["O", 0.4648, 0.7636, 0.7999], ["O", 0.8781, 0.8706, 0.9872], ["O", 0.6351, 0.7859, 0.8852], ["Si", 0.0156, 0.6267, 0.5861], ["O", 0.9485, 0.1181, 0.8555], ["Si", 0.1993, 0.4276, 0.777], ["O", 0.7866, 0.2699, 0.4759], ["Zr", 0.3124, 0.6927, 0.8318], ["O", 0.5179, 0.0747, 0.6431], ["O", 0.2897, 0.3406, 0.8043], ["O", 0.8213, 0.7417, 0.4738], ["O", 0.8391, 0.5118, 0.806], ["O", 0.0947, 0.9555, 0.5621], ["O", 0.0897, 0.7424, 0.6069], ["Si", 0.8667, 0.6298, 0.5051], ["O", 0.3836, 0.3629, 0.987], ["Si", 0.5766, 0.485, 0.8327], ["O", 0.3333, 0.4126, 0.5648], ["O", 0.6272, 0.6327, 0.4424], ["Si", 0.2627, 0.5384, 0.5745], ["O", 0.6719, 0.5572, 0.8634], ["O", 0.833, 0.3114, 0.8823], ["O", 0.6795, 0.14, 0.7151], ["Si", 0.9289, 0.4116, 0.7853], ["O", 0.4629, 0.1147, 0.8477], ["O", 0.915, 0.896, 0.616], ["Zr", 0.7483, 0.5726, 0.7559], ["O", 0.0356, 0.3827, 0.6578], ["O", 0.8841, 0.2766, 0.7979], ["O", 0.1142, 0.5121, 0.5801], ["Si", 0.8133, 0.9466, 0.5829], ["Si", 0.5744, 0.486, 0.663], ["O", 0.5935, 0.3565, 0.518], ["O", 0.9836, 0.4733, 0.9123], ["O", 0.5794, 0.8258, 0.6264], ["Si", 0.7227, 0.6963, 0.8569], ["Zr", 0.6522, 0.1991, 0.6568], ["O", 0.1727, 0.3708, 0.7302], ["O", 0.7119, 0.0287, 0.6095], ["O", 0.6805, 0.4744, 0.6994], ["O", 0.2421, 0.5705, 0.7787], ["O", 0.2283, 0.5272, 0.958], ["Zr", 0.139, 0.727, 0.7478], ["O", 0.1454, 0.1465, 0.4432], ["O", 0.8685, 0.7074, 0.8643], ["O", 0.3159, 0.3176, 0.4621], ["O", 0.4433, 0.5425, 0.8423], ["O", 0.175, 0.0271, 0.8591], ["Si", 0.5886, 0.7994, 0.7784], ["Si", 0.6005, 0.0844, 0.94], ["O", 0.4122, 0.1651, 0.5287], ["O", 0.7477, 0.5852, 0.5323], ["O", 0.7434, 0.8281, 0.564], ["O", 0.2863, 0.9987, 0.9505], ["Zr", 0.6849, 0.752, 0.6768], ["Si", 0.5057, 0.8264, 0.9079], ["O", 0.4574, 0.5642, 0.6802], ["O", 0.1309, 0.6323, 0.4437], ["O", 0.7087, 0.1629, 0.8304]]}, "definitions": "The barrier for holes is the channel's valence edge less the insulator's, and that for electrons is the insulator's conduction edge less the channel's. By our own rule, the glass's valence edge passes over one filled level for every 20 anions, which in oxides usually puts it 0.2 to 0.7 eV under the highest, and with nitrogen can put it further. Its conduction edge passes over up to as many empty levels that are spread over fewer than ten atoms.", "run_times": ["r²SCAN and HSE06 on the channel's crystal in our DFT code (8 atoms): 26 s on 16 vCPUs (Intel Xeon).", "melt, quench and vibrations of the glass with PET-MAD, 6 runs (111 atoms): 1,100 to 2,789 s each on 4 vCPUs (AMD EPYC, Intel Xeon).", "r²SCAN relaxation of the glass in our DFT code, 6 runs (111 atoms): 137 to 367 s each on 16 vCPUs (AMD EPYC, Intel Xeon).", "levels of the glass in our DFT code, once with HSE06 and twice with dielectric-dependent PBE0, 6 runs (111 atoms): 236 to 490 s each on 16 vCPUs (AMD EPYC, Intel Xeon).", "melt and quench of the insulator on the channel with PET-MAD, 10 runs (224 atoms): 1,197 to 2,901 s each on 16 vCPUs (AMD EPYC, Intel Xeon).", "r²SCAN relaxation of the stack in our DFT code, 10 runs (224 atoms): 91 to 194 s each on 16 vCPUs (AMD EPYC, Intel Xeon)."]}